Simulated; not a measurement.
{"material": "amorphous Ge₃₆Te₆₄", "family": "selector and phase-change alloys", "design": {"base": "Ge", "second": "Te", "second_percent": 64, "third": null, "third_percent": 0, "fourth": null, "fourth_percent": 0}, "nominal_atomic_percent": {"Ge": 36.0, "Te": 64.0}, "method": "One cell of this glass, which learned potentials quenched from the melt and DFT then relaxed. One cell's values scatter about the glass's. The melts were cooled under a load, which was chosen to bring six trial glasses near their measured densities. So fast a quench leaves more disorder than a real glass has, and the composition may really crystallise or unmix. VASP then calculated the cells in r²SCAN+rVV10 at one k-point, without spin. A cell counts as relaxed if no force is over 0.15 eV/Å. A learned potential proposes how the ions follow a strain or a field, and directions in which it slides are pinned. That can leave one cell's modulus a fifth too high. The moduli are Voigt's averages, an upper bound. Neighbours are counted within 0.4 Å of the sum of their covalent radii but not across four-membered rings, and their means are over the atoms. The mean bond length averages each kind of bond's median. The formation energy is from the elements' crystals and molecules, whose runs had their own cutoff and k-meshes, with no correction. The electrons' responses are plain r²SCAN's. The spectrum is of independent electrons on a finer mesh, with the empty bands raised by HSE06's shift. Tauc's line is fitted where α is 100,000 to 400,000 per cm. The index is at 1550 nm, from that spectrum alone. The index leaves out the defects' absorption, below the Tauc gap or under 0.25 eV in r²SCAN. A nearly gapless cell's index can be a fifth from the others'.", "check_against_measurements": {"summary": "Against measurements on chalcogenide films and glasses, this method's mean error, and its root-mean-square error in a change, were: density 3% low and 4% (32 cases, and 1 with no value); Young's modulus 14% low and 20% (32 cases); index 7% high and 11% (18 cases); dielectric constant κ 4% high and 24% (8 cases, and 2 with no value); Tauc gap 22% low and 29% (27 cases). Over amorphous materials of all sorts, they were 1% high and 2% for 50 bond lengths, and 1% high and 13% for 53 coordination numbers. Between like materials the Tauc gap did no better than predicting no change. There were too few cases to judge dielectric constant κ. No formation energy or thermal conductivity was compared.", "properties": {"density": {"bar": "met", "least_change_taken_as_resolved": "10%"}, "Young's modulus": {"bar": "missed, with an error in a change of 20%, against a bar of 13% and 44% for predicting no change", "least_change_taken_as_resolved": "22%"}, "refractive index": {"bar": "missed, with an error in a change of 11%, against a bar of 3.5% and 22% for predicting no change", "least_change_taken_as_resolved": "13%"}, "mean bond length": {"bar": "missed, with an error in a change of 2.7% among films, against a bar of 2% and 22% for predicting no change", "least_change_taken_as_resolved": "4%"}, "mean coordination number": {"bar": "missed, with an error in a change of 13% (15% among films), against a bar of 10% and 69% for predicting no change", "least_change_taken_as_resolved": "17%"}}, "failed": {"Tauc gap, between like materials": "an error in a change of 29%, against a bar of 9% and 24% for predicting no change"}}, "atoms_in_the_cell": {"Ge": 36, "Te": 64}, "density_g_per_cm3": 5.407, "youngs_modulus_gpa": 21.879, "mean_coordination": 2.76, "mean_bond_length_angstrom": 2.678, "formation_energy_ev_per_atom": 0.062, "bulk_modulus_gpa": 18.729, "shear_modulus_gpa": 8.381, "failures": [], "structure_from_the_learned_potential": {"cubic_cell_side_angstrom": 14.797, "positions_angstrom": {"Ge": [[6.804, 2.077, 5.973], [6.626, 0.705, 8.095], [10.174, 11.276, 8.199], [0.454, 2.722, 12.459], [3.841, 10.869, 2.124], [3.509, 0.944, 4.717], [9.871, 2.029, 3.318], [9.436, 8.18, 13.671], [7.926, 1.491, 11.423], [1.332, 8.02, 7.82], [11.09, 9.891, 4.533], [6.3, 1.771, 1.829], [2.569, 13.645, 3.499], [2.334, 0.003, 8.198], [14.205, 14.204, 6.214], [5.926, 9.97, 11.703], [13.732, 2.491, 4.069], [12.544, 1.886, 0.109], [12.943, 13.846, 2.255], [4.077, 7.533, 4.814], [10.08, 4.794, 11.652], [12.619, 8.162, 7.921], [6.826, 7.313, 1.944], [5.315, 8.71, 8.672], [10.506, 13.571, 9.295], [11.989, 10.641, 0.341], [3.812, 0.864, 11.731], [14.446, 7.083, 14.225], [14.197, 13.208, 9.86], [8.793, 8.411, 7.099], [5.904, 1.428, 12.793], [2.892, 7.536, 0.517], [11.569, 13.581, 13.116], [0.292, 5.473, 5.825], [4.167, 4.807, 3.706], [10.725, 1.741, 6.989]], "Te": [[12.89, 5.408, 9.064], [9.004, 3.546, 5.752], [10.38, 7.458, 5.261], [3.044, 4.616, 12.541], [9.18, 11.395, 3.588], [12.024, 8.718, 13.323], [14.65, 8.053, 5.639], [2.417, 8.651, 2.856], [12.306, 11.791, 10.911], [2.472, 12.761, 0.999], [11.645, 4.167, 3.091], [9.74, 11.797, 0.723], [12.849, 4.256, 6.401], [1.153, 1.51, 6.006], [6.257, 8.899, 3.907], [0.855, 12.42, 7.832], [6.043, 10.741, 0.763], [4.451, 7.899, 10.982], [10.58, 0.454, 0.945], [14.56, 1.191, 1.689], [12.878, 1.221, 12.408], [1.48, 9.072, 13.828], [8.054, 3.689, 1.311], [1.073, 12.886, 11.828], [13.693, 12.55, 14.596], [10.099, 4.305, 9.109], [7.062, 0.403, 3.902], [8.268, 10.388, 12.975], [8.928, 14.454, 7.089], [3.404, 9.485, 6.987], [2.149, 1.036, 13.69], [7.036, 5.168, 3.437], [13.032, 0.645, 9.095], [4.634, 3.578, 6.054], [5.628, 3.945, 13.39], [8.152, 10.899, 6.42], [10.114, 8.857, 9.354], [6.751, 6.847, 7.491], [4.714, 11.705, 13.275], [1.141, 4.596, 3.571], [8.604, 13.766, 11.213], [9.471, 2.72, 13.125], [0.781, 2.165, 9.828], [13.533, 7.184, 2.039], [5.389, 7.183, 14.543], [12.101, 4.449, 0.339], [7.4, 3.139, 9.491], [3.678, 2.656, 9.846], [4.326, 11.892, 4.427], [4.5, 14.027, 6.746], [6.415, 10.994, 9.344], [6.375, 14.705, 0.027], [0.171, 12.681, 4.09], [3.886, 2.663, 2.049], [1.783, 5.157, 0.267], [3.467, 13.331, 10.518], [13.099, 9.846, 2.655], [1.977, 5.492, 7.834], [9.383, 7.548, 1.383], [14.635, 8.972, 9.682], [12.306, 11.059, 6.581], [8.267, 6.614, 12.008], [12.482, 5.627, 12.071], [11.774, 0.482, 4.783]]}}, "structure_relaxed_by_dft": {"cubic_cell_side_angstrom": 14.904, "positions_angstrom": {"Ge": [[6.802, 2.138, 5.902], [6.505, 0.853, 8.049], [10.412, 11.399, 8.243], [0.401, 2.644, 12.581], [3.887, 10.956, 2.13], [3.443, 0.992, 4.691], [9.862, 2.131, 3.337], [9.577, 8.282, 13.84], [7.922, 1.404, 11.459], [1.365, 8.112, 7.947], [11.389, 9.915, 4.553], [6.424, 1.835, 1.78], [2.533, 13.69, 3.546], [2.413, 0.181, 8.34], [14.279, 14.265, 6.278], [6.086, 10.117, 11.752], [13.536, 2.547, 4.186], [12.524, 2.012, 0.174], [12.663, 13.979, 2.224], [3.994, 7.536, 4.782], [10.201, 4.784, 11.776], [12.723, 8.283, 7.82], [6.823, 7.355, 1.937], [5.438, 8.856, 8.658], [10.546, 13.778, 9.333], [12.213, 10.802, 0.399], [3.775, 0.751, 11.793], [14.452, 7.352, 14.011], [14.325, 13.385, 9.968], [9.008, 8.382, 7.204], [5.885, 1.327, 12.829], [2.867, 7.573, 0.432], [11.655, 13.653, 13.191], [0.529, 5.312, 6.046], [4.159, 4.874, 3.686], [10.576, 1.68, 7.091]], "Te": [[12.943, 5.745, 8.934], [8.991, 3.59, 5.892], [10.671, 7.456, 5.39], [3.055, 4.687, 12.638], [9.297, 11.251, 3.711], [12.125, 9.033, 13.322], [14.844, 7.866, 5.711], [2.421, 8.698, 2.782], [12.384, 11.976, 11.026], [2.497, 12.827, 1.038], [11.665, 4.25, 3.214], [9.88, 11.786, 0.824], [13.376, 3.88, 6.864], [1.227, 1.445, 6.144], [6.217, 8.897, 3.948], [0.931, 12.652, 7.94], [6.084, 10.76, 0.777], [4.594, 8.071, 10.987], [10.527, 0.55, 0.956], [14.405, 1.188, 1.857], [12.906, 1.181, 12.615], [1.574, 9.22, 13.829], [8.158, 3.802, 1.297], [1.104, 12.713, 11.878], [13.802, 12.791, 14.743], [10.068, 4.396, 9.203], [7.111, 0.428, 3.866], [8.357, 10.496, 13.179], [8.764, 14.495, 7.192], [3.412, 9.584, 7.045], [2.141, 0.982, 13.772], [7.155, 5.242, 3.451], [13.092, 0.712, 9.239], [4.603, 3.554, 6.007], [5.6, 3.873, 13.46], [8.339, 10.878, 6.48], [10.381, 8.949, 9.418], [6.881, 6.908, 7.57], [4.84, 11.812, 13.372], [1.272, 4.537, 3.719], [8.581, 13.774, 11.22], [9.406, 2.71, 13.179], [0.712, 2.065, 9.896], [13.434, 7.174, 1.698], [5.371, 7.134, 14.623], [12.107, 4.625, 0.33], [7.47, 3.211, 9.633], [3.761, 2.515, 9.862], [4.403, 11.985, 4.452], [4.556, 14.308, 6.694], [6.652, 11.096, 9.343], [6.39, 14.811, 0.041], [0.077, 12.859, 4.085], [4.016, 2.786, 1.96], [1.66, 5.218, 0.13], [3.457, 13.283, 10.619], [13.363, 9.839, 2.638], [2.182, 5.614, 8.076], [9.42, 7.595, 1.438], [14.662, 9.103, 9.71], [12.494, 11.28, 6.55], [8.463, 6.731, 12.123], [12.662, 5.234, 12.358], [11.709, 0.535, 4.856]]}}, "run_times": ["melt and quench on a learned NEP in LAMMPS, and an anneal on PET-MAD-S 1.6, 6 runs (100 atoms): 639 to 1,162 s each on 4 vCPUs (Intel Xeon).", "r²SCAN+rVV10 relaxation in VASP, 6 runs (100 atoms): 771 to 2,084 s each on 16 vCPUs (AMD EPYC, Intel Xeon).", "r²SCAN response to a field in VASP, 2 runs (100 atoms): 3,195 to 4,160 s each on 16 vCPUs (AMD EPYC).", "r²SCAN+rVV10 force constants in VASP, 2 runs (100 atoms): 522 to 621 s each on 16 vCPUs (Intel Xeon).", "r²SCAN+rVV10 elastic constants in VASP, 6 runs (100 atoms): 755 to 1,809 s each on 16 vCPUs (AMD EPYC, Intel Xeon).", "HSE06 levels in VASP, 4 runs (100 atoms): 156 to 296 s each on 16 vCPUs (AMD EPYC, Intel Xeon).", "r²SCAN optical spectrum in VASP, 4 runs (100 atoms): 463 to 842 s each on 16 vCPUs (AMD EPYC, Intel Xeon).", "r²SCAN response to a field in VASP, with no result, 2 runs: 98 to 9,083 s each on 16 vCPUs (AMD EPYC)."]}